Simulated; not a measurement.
{"formula": "KNb13O33", "space_group": "C2/m", "property": "refractive index and optical absorption", "method": {"name": "r²SCAN by independent particles, moved to HSE06's gap, without excitons, local fields, phonons or spin–orbit coupling", "program": "dft", "known_error": "In our tests on 54 crystals with direct gaps over 1.2 eV, it missed the refractive index measured below the gap by 3% on average, while Abbe numbers were about a quarter too high, and absorption near the edge was often only half the measured."}, "notes": ["The onsets share the error of HSE06's gap. In our tests on 25 oxides of early transition metals to which it gave 2 to 4 eV, HSE06 missed the measured gap, mostly an edge of absorption, by 0.4 eV on average, and was usually too wide.", "Coordinates of k are in the reciprocal axes of the conventional cell.", "The remaining notes are on the crystal's structure and ground state.", "The gap in r²SCAN is typically 20 to 30% too narrow, by our tests."], "values": {"refractive_index_at_long_wavelengths": 2.15, "electronic_permittivity": 4.62, "refractive_index_at_589_nm": 2.23, "refractive_index_at_589_nm_by_polarisation": {"at 9° from a": 2.18, "along b": 2.23, "nearly perpendicular to the ab plane": 2.27}, "birefringence_at_long_wavelengths": 0.075, "birefringence_at_589_nm": 0.088, "abbe_number": 21, "onset_of_direct_absorption_at_1_per_μm_eV": 4.24, "onset_above_band_gap_eV": 1.02, "onset_of_direct_absorption_at_10_per_μm_eV": 4.43, "direct_absorption_at_589_nm_per_μm": 0, "efficiency_of_an_ideal_solar_cell_0.5_μm_thick_by_direct_absorption_percent": 0.0}, "structure": {"cell": {"a": 22.685, "b": 3.823, "c": 15.42, "beta": 90.95}, "sites": [["K", "2a", 0, 0, 0], ["Nb", "2d", 0, 0.5, 0.5], ["Nb", "4i", 0.2078, 0, 0.1278], ["Nb", "4i", 0.276, 0, 0.3618], ["Nb", "4i", 0.3438, 0, 0.5929], ["Nb", "4i", 0.3613, 0, 0.0312], ["Nb", "4i", 0.4112, 0, 0.8208], ["Nb", "4i", 0.4307, 0, 0.2707], ["O", "2c", 0, 0, 0.5], ["O", "4i", 0.0699, 0, 0.7478], ["O", "4i", 0.1118, 0, 0.1668], ["O", "4i", 0.154, 0, 0.9977], ["O", "4i", 0.1804, 0, 0.4016], ["O", "4i", 0.2339, 0, 0.2368], ["O", "4i", 0.2483, 0, 0.6373], ["O", "4i", 0.2768, 0, 0.0689], ["O", "4i", 0.3047, 0, 0.4729], ["O", "4i", 0.3166, 0, 0.8863], ["O", "4i", 0.3477, 0, 0.3049], ["O", "4i", 0.3696, 0, 0.7108], ["O", "4i", 0.4013, 0, 0.1307], ["O", "4i", 0.4176, 0, 0.5472], ["O", "4i", 0.4259, 0, 0.9497], ["O", "4i", 0.4655, 0, 0.3794], ["O", "4i", 0.4869, 0, 0.7902]], "relaxed_in": "r²SCAN", "starting_structure": "a calculated one from the Materials Cloud three-dimensional crystals database, as copied in the data set Massive Atomic Diversity"}, "ground_state": {"method": "r²SCAN", "program": "dft", "energy_above_hull_meV_per_atom": 4, "magnetic_order": "none"}, "notes_on_the_results": {"notes": ["Every transition is moved up by 0.97 eV, which makes the least direct gap 3.66 eV, as in HSE06. The band gap in HSE06 is 3.22 eV, and without phonons nothing is absorbed between the two.", "The transition across r²SCAN's least direct gap, at a point near k = (1, 0.45, −0.49), is forbidden or nearly so: its Kane energy 2|p|²/m is under 0.01 eV. The first transition at that point whose mean Kane energy is 1 eV or more lies 1.94 eV higher.", "Direct absorption that is under 1 per μm, but can still matter in a thick piece, begins at the least direct gap of 3.66 eV.", "Some polarisation reaches 1 per μm at 4.21 eV, and at 4.34 eV all of them do, a spread of 0.13 eV. The first polarisation lies nearly perpendicular to the ab plane and the last at 12° from a, 85° apart.", "Up to 11 eV, the mean ε₂, smoothed by 0.1 eV, has peaks of 7.4 at 6.7 eV and 4.5 at 10.2 eV."]}, "run_times": {"this_property": ["HSE06 single point with band energies (47 atoms, 20 k-points, bands at 5 k-points): 81 s on 32 vCPUs (AMD EPYC).", "r²SCAN single point with independent-particle optics (47 atoms, 40 k-points, 20-point k-mesh for the optics, 395 bands, k·p interpolation between the k-points): 1.8 min on 16 vCPUs (AMD EPYC).", "r²SCAN single point with independent-particle optics (47 atoms, 40 k-points, 1 k-point for the optics, 139 empty bands): 38 s on 16 vCPUs (AMD EPYC).", "Together these used 82 vCPU-minutes."]}}